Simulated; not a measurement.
{"formula": "Ba2TiMoO6", "space_group": "I4/mmm", "property": "orbital make-up of the electronic states", "method": {"name": "r²SCAN+U (U = 1.4 eV on Ti and 2.7 eV on Mo), with Löwdin's projections of the states", "program": "our DFT code", "known_error": "In our tests on eleven compounds of Cr to Ni, VASP's U, which acts on other orbitals than our DFT code's, gave the d states 1 to 9 points more of the valence edge, in one made the lowest empty state another band's, and moved the d states' centre up by up to 0.4 eV and the anion's p down by up to 0.6 in the five where those were compared, while another choice of orbitals often changes a share by 10 to 60% of itself."}, "notes": ["Our DFT code projects the states on free atoms' orbitals, made orthogonal by Löwdin's method, and our own script averages over energy, so counts and shares are approximate.", "A shell's centre is the mean energy of the middle 80% of its filled states, over all its element's atoms, and its marks are the means around their 10% and 90% points. Its count includes its share of the bonds, so a formally empty shell has one too.", "What a shell has below the lowest energy that is counted, as in the 2s bands of N, O and F, is left out, so its count can be short.", "Energies are from the valence-band top, and states are counted down to −12 eV, or −17 for Ba 5p. A shell may have gaps between its marks, so its centre is a mean and needn't be a level. Weight in a distant band can pull a mark far out, and the centre too.", "The U lowers the filled states of the shell that it acts on and raises the empty ones, so these figures depend on its size.", "The shares of the highest filled and the lowest empty state are means over any states that are degenerate with them. Those within 0.3 eV can differ, since a flatter band nearby can outweigh that state.", "The rest of the states lies in shells that aren't named, such as most elements' outer s, or in no orbital, as between the atoms. Most metals' empty p shells aren't projected on, so their neighbours' counts and shares take in part of that weight.", "The empty d shell of Ba is projected on for the shares, and not for the counts.", "The d shell of Ba is wide enough to take in part of the neighbours' states, so its weight in the filled states can be too high.", "These states are calculated without spin–orbit coupling, which would split Ba 5p.", "The remaining notes are on the crystal's structure and ground state.", "The gap in r²SCAN+U may be too narrow, but a U on Mo or W can also open a gap in a crystal that is really a metal.", "r²SCAN+U can choose the wrong magnetic order, or give one to a crystal that really has none.", "With a U, an order of the d orbitals can distort a crystal far more than it really does."], "caution": "The crystal's structure or ground state is in some doubt; see the notes after the results.", "structure": {"cell": {"a": 5.681, "c": 8.179}, "sites": [["Ba", "4d", 0, 0.5, 0.25], ["Ti", "2a", 0, 0, 0], ["Mo", "2b", 0, 0, 0.5], ["O", "4e", 0, 0, 0.241], ["O", "8h", 0.2487, 0.2487, 0]], "relaxed_in": "r²SCAN+U (U = 1.4 eV on Ti and 2.7 eV on Mo)", "starting_structure": "a calculated one from the Open Quantum Materials Database"}, "values": {"filled_shells": {"Ba 5p": {"electrons_per_atom": 5.9, "centre_eV": -11.48, "lower_mark_eV": -11.8, "upper_mark_eV": -9.7}, "Ti 3d": {"electrons_per_atom": 2.0, "centre_eV": -4.17, "lower_mark_eV": -5.7, "upper_mark_eV": -1.9}, "Mo 4d": {"electrons_per_atom": 3.8, "centre_eV": -3.84, "lower_mark_eV": -5.8, "upper_mark_eV": -0.1}, "O 2p": {"electrons_per_atom": 5.1, "centre_eV": -3.36, "lower_mark_eV": -5.4, "upper_mark_eV": -1.7}}, "shares_within_0.3_eV_of_the_valence_band_top_percent": {"Mo 4d": 45, "O 2p": 44, "Ti 3d": 5, "Ba 5d": 3, "the rest": 2}, "shares_within_0.3_eV_of_the_conduction_band_bottom_percent": {"Mo 4d": 55, "Ti 3d": 34, "O 2p": 7, "Ba 5d": 3, "the rest": 1}, "shares_of_the_highest_filled_state_percent": {"Mo 4d": 47, "O 2p": 46, "Ba 5d": 5, "the rest": 2}, "shares_of_the_lowest_empty_state_percent": {"Mo 4d": 56, "Ti 3d": 37, "O 2p": 3, "Ba 5d": 3, "the rest": 1}}, "ground_state": {"method": "r²SCAN+U", "program": "our DFT code", "energy_above_hull_meV_per_atom": 6, "magnetic_order": "antiferromagnetic"}, "notes_on_the_results": {"notes": ["The highest energy at which Ba 5p holds most of the states is −11.12 eV, and the next band begins 4.75 eV above that.", "The remaining notes are on the crystal's structure and ground state.", "The crystal's relaxation began in space group Fm-3m with 10 atoms in the primitive cell, and didn't keep that symmetry.", "The electrons with a U may settle in several states, and this is the lowest that a search found in this cell."]}, "run_times": {"this_property": ["Our DFT code, r²SCAN+U single point with density of states, 2 runs (20 atoms, 100 k-points, 700-point k-mesh for the density of states, spin-polarised): 40 to 51 s each on 16 vCPUs (AMD EPYC).", "Of these, the runs added for the analysis of the shells (methods run: r²SCAN+U) used 11 vCPU-minutes.", "Of these, the runs added for the analysis of the band edges (methods run: r²SCAN+U) used 14 vCPU-minutes.", "A calculation may also rest on runs that weren't added for it."]}}